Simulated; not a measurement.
{"subject": "Diffusion of one H adatom on fcc Co(100)", "series": ["Adatoms on fcc Co(100), in which the adatom changes", "H adatoms on metals' fcc (100) faces, in which the substrate's metal changes"], "substrate": "The cell has Co₈₀ and one adatom, in 10.06 × 10.06 Å at 90°, and is 22.8 Å high. It was cut from the fcc crystal (a = 3.557 Å in RPBE), with close-packed rows along x, and its lowest 32 atoms are held. In RPBE the slab's moments of over 0.3 μB are all parallel. The clean slab was relaxed in each semilocal method, also from one random shake, which found nothing lower by over 0.02 eV. No other reconstruction was tried, whatever the real face does.", "method": {"RPBE": "Plane-wave PAW in the DFT code, with a cutoff of 510 eV (the middle of a smooth one), 3 × 3 k-points centred on Γ, Gaussian smearing of 0.15 eV extrapolated to zero, and a dipole correction. Spin is collinear, with a free moment. Each site and saddle is converged to 0.03 eV/Å on DFT's own forces, and each saddle's DFT curvature along its path is negative or nearly zero, unless a doubt says otherwise. Forces had an SCF tolerance of 1e-6 eV an atom, which is looser than the default. Each energy had the default, and the program's search for lower electronic states. In a magnetic slab that search keeps the order of the slab's moments.", "r²SCAN+rVV10": "Converged in the same way at its own lattice constant (-1.5%), with a cutoff of 510 eV. Its points began at RPBE's, and it had no search of its own for other sites or paths.", "search": "The learned potential PET-OMat-S v1.0.0, corrected to this case's 9 RPBE points, proposed the structures. From 5 unlike places it found 2 sites and traced 2 paths between sites. Exchange with the surface's atoms isn't covered. Every energy here is DFT's, but which sites a saddle joins, and the stability of each point in other directions, rest on that corrected potential.", "left_out": "The energies have no zero-point or thermal part, and no spin–orbit coupling. The cell is neutral, and the surface has no defects but those named."}, "known_errors": ["Against 87 measured barriers on flat faces, mostly of metals, r²SCAN+rVV10's median error is 26% (0.08 eV), more often too high than too low, which misses our mark of 20%. Between cases that share an adatom or a substrate and differ by over 0.1 eV, it has the right order in 169 of 186 pairs, with a mean error of 47% of the mean difference. The measurements have errors too, and those of different laboratories sometimes differ severalfold. On the 67 that all three have, the median errors are 25% in r²SCAN+rVV10, 26% in PBEsol and 19% in RPBE.", "Against 26 measured adsorption energies of metal atoms, nearly all on metals, r²SCAN+rVV10's median error is 26% (0.53 eV; always guessing the measured median gives 15%), and it binds too strongly in 21. That misses our mark of 10%.", "A harder search from other starts, begun on another potential, was made for 24 random cases of this sort. It changed none of 31 barriers by over 0.03 eV, and 2 more had a value in only one of the searches. Rearranged structures are only met by chance, and it met one over 0.1 eV below the usual search's lowest in 1 of those cases. In one its lowest site was 1.6 eV (20%) higher.", "In 15 random cases on flat metals, two more layers with a finer k-mesh and more vacuum changed barriers by a mean of 0.01 eV (2% of their mean size) and at most 0.03 eV, and adsorption energies by a mean of 0.04 eV (1% or less of their mean size) and at most 0.14 eV. In 1 case the larger cell gave no barrier. In one more the two cells' lowest sites were unlike structures, 2.8 eV apart.", "In 11 random cases on flat metals, a wider cell changed barriers by a mean of 0.01 eV (3% of their mean size) and at most 0.07 eV, and adsorption energies by a mean of 0.04 eV (1% of their mean size) and at most 0.11 eV. In one more the two cells' lowest sites were unlike structures, 1.1 eV apart."], "meanings": "An adsorption energy is from the clean slab and the free atom, and is negative where the atom binds. A barrier for hopping is the highest saddle on the lowest route that was found from the adatom's lowest site to a copy of it, less that site's energy. A structure counts as rearranged, and not as a site, if an atom of the slab has left its place, or if the adatom lies over 2 Å below where it would touch the slab from above (by covalent radii).", "energies_eV": {"barrier for hopping, in the easiest direction": {"RPBE": 0.087, "r²SCAN+rVV10": 0.198}, "adsorption energy": {"RPBE": -2.547, "r²SCAN+rVV10": -2.798}}, "rates_per_second": {"about": "At 25, 100, 250 and 400 °C, for crossing one copy of that saddle from the site that its barrier counts from, by transition-state theory with no tunnelling or recrossing. Every method takes RPBE's prefactors, which treat the adatom alone, on a held slab, as a quantum harmonic oscillator. The prefactors haven't been checked against measurements, and an error of 0.1 eV in a barrier changes a rate 49-fold at 25 °C and 5.6-fold at 400 °C.", "hopping, in the easiest direction": {"prefactor": "2.4e12, 3.2e12, 4.2e12, 4.8e12 (from vibrations of 16.8, 16.8 and 22.9 THz at the site, and 29.6 and 36.6 THz across the saddle)", "RPBE": "8.3e10, 2.1e11, 6.1e11, 1.1e12", "r²SCAN+rVV10": "1.1e9, 6.8e9, 5.2e10, 1.6e11"}}, "routes_in_RPBE": {"barrier for hopping, in the easiest direction": "Routes of this height span the whole plane. On the corrected potential one of them has 2 moves, of 1.3 and 1.3 Å, and advances by (-2.5, 0.0) Å."}, "sites_and_saddles_in_RPBE": {"lowest site": {"place": "a fourfold hollow", "nearest_neighbours_A": "4 Co at 1.90", "height_over_the_clean_slab's_outermost_atom_A": 0.71, "most_displaced_atom_of_the_slab": "Co, by 0.05 Å", "adatom's_Bader_charge_e": -0.34, "adatom's_Hirshfeld_moment_muB_along_the_top_layer's": 0.0, "change_in_the_work_function_eV": 0.01, "atoms_around_the_adatom_A": "H 0.00 0.00 0.00; Co 1.25 1.25 -0.70; Co -1.25 1.24 -0.70; Co 1.25 -1.25 -0.70; Co -1.25 -1.25 -0.70; Co 0.00 0.00 -2.47; Co 0.00 2.51 -2.43; Co 2.51 0.00 -2.43; Co 0.00 -2.51 -2.43; Co -2.51 0.00 -2.43; Co -1.26 3.76 -0.72; Co 3.76 -1.26 -0.72; Co 1.26 3.77 -0.72; Co 3.77 1.26 -0.72; Co -3.77 1.26 -0.72; Co 1.26 -3.77 -0.72; Co -1.26 -3.77 -0.72; Co -3.77 -1.26 -0.72"}, "saddle of the hop": {"energy_over_the_lowest_site_eV": 0.087, "place": "0.4 Å from a bridge", "nearest_neighbours_A": "1 Co at 1.68, 1 Co at 1.69", "height_over_the_clean_slab's_outermost_atom_A": 1.09, "most_displaced_atom_of_the_slab": "Co, by 0.03 Å", "adatom's_Bader_charge_e": -0.32, "adatom's_Hirshfeld_moment_muB_along_the_top_layer's": -0.01, "change_in_the_work_function_eV": 0.04, "adatom's_rough_share_of_the_motion_along_the_path": 0.99, "atoms_around_the_adatom_A": "H 0.00 0.00 0.00; Co 1.24 0.42 -1.06; Co -1.24 0.42 -1.06; Co 1.26 -2.09 -1.09; Co -1.27 -2.09 -1.09; Co 0.00 -0.82 -2.81; Co 0.00 1.69 -2.80; Co 1.26 2.95 -1.09; Co -1.26 2.95 -1.10; Co 2.51 -0.82 -2.79; Co -2.51 -0.82 -2.79; Co 3.76 0.44 -1.09; Co -3.76 0.44 -1.09; Co 2.51 1.69 -2.79; Co -2.51 1.69 -2.79"}, "other site 1": {"energy_over_the_lowest_site_eV": 0.083, "place": "a bridge", "nearest_neighbours_A": "2 Co at 1.67", "height_over_the_clean_slab's_outermost_atom_A": 1.16, "most_displaced_atom_of_the_slab": "Co, by 0.04 Å", "adatom's_Bader_charge_e": -0.32, "adatom's_Hirshfeld_moment_muB_along_the_top_layer's": -0.01, "change_in_the_work_function_eV": 0.05, "atoms_around_the_adatom_A": "H 0.00 0.00 0.00; Co -1.24 0.01 -1.12; Co 1.24 0.01 -1.12; Co 1.26 -2.52 -1.16; Co -1.27 -2.52 -1.16; Co 1.26 2.53 -1.17; Co -1.27 2.53 -1.16; Co 0.00 -1.25 -2.87; Co 0.00 1.26 -2.87; Co 3.76 0.01 -1.16; Co -3.76 0.01 -1.16; Co -2.51 -1.25 -2.86; Co 2.51 -1.25 -2.86; Co -2.51 1.26 -2.86; Co 2.51 1.26 -2.86"}}, "clean_surface": {"work_function_eV": {"RPBE": 4.36, "r²SCAN+rVV10": 4.43}, "top_layer's_d_band_centre_from_the_Fermi_level_eV": {"RPBE": {"Co": -1.45}}, "largest_Hirshfeld_moment_of_an_atom_muB": {"RPBE": 1.9, "r²SCAN+rVV10": 1.97}}, "free_atom": {"moment_muB": {"RPBE": 1.0, "r²SCAN+rVV10": 1.0}}, "run_times": ["r²SCAN+rVV10 relaxation of a bulk metal in the DFT code (1 atoms): 13 s on 8 vCPUs (AMD EPYC).", "r²SCAN+rVV10 relaxation of a clean slab (80 atoms): 447 s on 16 vCPUs (AMD EPYC).", "RPBE relaxation of a bulk metal in the DFT code (1 atoms): 6 s on 8 vCPUs (AMD EPYC).", "RPBE relaxation of a clean slab, 2 runs (80 atoms): 51 to 376 s each on 16 vCPUs (AMD EPYC, Intel Xeon).", "search for sites and paths on the learned potential PET-OMat-S v1.0.0 (81 atoms): 62 s on 8 vCPUs (AMD EPYC).", "RPBE single points that steer the search in the DFT code, 3 runs (81 atoms): 14 to 22 s each on one H100.", "search for sites and paths on the learned potential PET-OMat-S v1.0.0, corrected to the DFT points so far, 2 runs (81 atoms): 126 to 155 s each on 8 vCPUs (AMD EPYC).", "RPBE points that settle a minimum, and its search for lower states, in the DFT code, 2 runs (81 atoms): 30 to 31 s each on one H100.", "RPBE points that settle a saddle, and its search for lower states, in the DFT code (81 atoms): 32 s on one H100.", "RPBE single point of a clean slab, with the search for lower states, in the DFT code (80 atoms): 30 s on one H100.", "RPBE states of a free atom in the DFT code (1 atoms): 10 s on 8 vCPUs (AMD EPYC).", "RPBE single points for the adatom's vibrations in the DFT code, 2 runs (81 atoms): 42 to 43 s each on one H100.", "r²SCAN+rVV10 single point of a clean slab, with the search for lower states, in the DFT code (80 atoms): 563 s on 16 vCPUs (Intel Xeon).", "r²SCAN+rVV10 states of a free atom in the DFT code (1 atoms): 43 s on 8 vCPUs (AMD EPYC).", "r²SCAN+rVV10 points that settle a minimum, and its search for lower states, in the DFT code, 2 runs (81 atoms): 40 s each on one H100.", "r²SCAN+rVV10 points that settle a saddle, and its search for lower states, in the DFT code (81 atoms): 88 s on one H100."]}